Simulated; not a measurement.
{"formula": "RbLaW2O8", "space_group": "C2/m", "property": "effective masses", "method": {"name": "r²SCAN without spin–orbit coupling or phonons, as the bare bands' conductivity masses, averaged over each edge's carriers at 300 K", "program": "The DFT code and BoltzTraP2 26.3.1"}, "notes": ["A carrier's mass is the harmonic mean over directions.", "The distance to the next band is the least at one k-point, among the states within 0.1 eV of the edge.", "Spin–orbit coupling on its heavy atoms can change the masses markedly.", "Coordinates of k are in the reciprocal axes of the conventional cell.", "The remaining notes are on the crystal's structure and ground state.", "In a wide-gap oxide of Ti, V, Nb, Ta, Mo or W, the gap in r²SCAN is typically 0 to 15% below the measured edge of absorption, by our tests."], "caution": "Some of these results are doubtful; see the notes after them.", "values": {"electron_mass_mₑ": 6.9, "electron_masses_by_direction_mₑ": {"normal to the ab plane": 4.9, "along b": 8.0, "along a": 9.8}, "electron_density_of_states_mass_mₑ": 8.8, "effective_density_of_conduction_states_at_300_K_per_cm3": 6.5e+20, "conduction_bottom_at": "zone-boundary point k = (0.5, 0.5, 0)", "distance_to_the_next_conduction_band_eV": 0.0, "hole_mass_mₑ": 5.6, "hole_masses_by_direction_mₑ": {"at 11° from the normal to the bc plane": 2.7, "along b": 8.3, "at 11° from c": 24}, "hole_density_of_states_mass_mₑ": 7.5, "effective_density_of_valence_states_at_300_K_per_cm3": 5.1e+20, "valence_top_at": "near k = (0, 0.6, 0)", "distance_to_the_next_valence_band_eV": 0.04}, "structure": {"cell": {"a": 10.39, "b": 10.941, "c": 7.682, "beta": 126.03}, "sites": [["Rb", "4i", 0.1853, 0, 0.5322], ["La", "4g", 0, 0.1973, 0], ["W", "4h", 0, 0.3369, 0.5], ["W", "4i", 0.3024, 0, 0.0672], ["O", "4i", 0.0836, 0, 0.9084], ["O", "4i", 0.4859, 0, 0.6547], ["O", "8j", 0.0438, 0.2389, 0.3571], ["O", "8j", 0.1667, 0.3745, 0.0519], ["O", "8j", 0.2154, 0.3743, 0.7307]], "relaxed_in": "r²SCAN", "starting_structure": "a measured one from the Crystallography Open Database"}, "ground_state": {"method": "r²SCAN", "program": "dft", "energy_above_hull_meV_per_atom": 0, "magnetic_order": "none"}, "notes_on_the_results": {"notes": ["HSE06 puts the conduction bottom near k = (0, 0.36, 0), so the electrons' masses may differ from these."], "on_the_method": {"known_error": "We have no test on bands as narrow as its electrons' and holes', whose masses depend strongly on the functional, and whose real carriers often hop as small polarons."}}, "run_times": {"this_property": ["r²SCAN single point with band energies, 5 runs (24 atoms, 3×3×3 k-mesh): from 9 s (bands at 48 k-points) to 38 s (bands at 320 k-points) on 16 vCPUs (AMD EPYC), summing to 2.0 min.", "r²SCAN single point with band energies (24 atoms, 3×3×3 k-mesh, bands at 1 k-point): 12 s on 4 vCPUs (AMD EPYC).", "BoltzTraP2, band interpolation and Boltzmann transport (24 atoms, 11 bands, 330 irreducible k-points): 8 s on 4 vCPUs (AMD EPYC).", "Together these used 33 vCPU-minutes."]}}